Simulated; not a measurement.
{"formula": "Ti6IrIn", "space_group": "Pm-3", "property": "Bader charges", "method": {"name": "r²SCAN, with Bader's analysis of the density", "program": "our DFT code", "known_error": "In our tests on over 100 crystals, our DFT code's and VASP's mean charges of an element differed by 0.01 e in the median, and by about 0.3 e at most, in perchlorates, where our DFT code's match a calculation with all the electrons."}, "notes": ["A Bader charge is not an oxidation state: in a salt it's usually smaller, and in an alloy it also counts how the atoms share the space.", "Our own script averages the atoms' charges, and gives any maximum of the density on a bond between two like atoms of a non-metal or metalloid to those atoms.", "Electrons between the atoms, as in an electride, count as an atom's unless the density has a maximum there.", "The values leave out spin–orbit coupling."], "caution": "The crystal's structure or ground state is in some doubt; see the notes after the results.", "structure": {"cell": {"a": 5.112}, "sites": [["Ti", "6f", 0.2361, 0, 0.5], ["Ir", "1a", 0, 0, 0], ["In", "1b", 0.5, 0.5, 0.5]], "relaxed_in": "r²SCAN", "starting_structure": "a calculated one from the Open Quantum Materials Database"}, "values": {"mean_charges_e": {"Ti": 0.78, "Ir": -3.01, "In": -1.68}, "mean_basin_volumes_Å3": {"Ti": 13.0, "Ir": 29.4, "In": 26.2}}, "ground_state": {"method": "r²SCAN", "program": "our DFT code", "energy_above_hull_meV_per_atom": 43, "magnetic_order": "antiferromagnetic"}, "notes_on_the_results": {"notes": ["The remaining notes are on the crystal's structure and ground state.", "DFT often gives a metal weak moments that the real one lacks, so this one's may not be real.", "In its magnetic order, a distortion strains the crystal by up to 0.5% and shifts atoms by up to 0.01 Å, which is averaged out in the structure that is given."]}, "run_times": {"this_property": ["Our DFT code, r²SCAN single point with Bader charges (16 atoms, 7×7×7 k-mesh, spin-polarised): 40 s on 16 vCPUs (AMD EPYC)."]}}